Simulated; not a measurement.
{"formula": "V3Ir2Pt", "space_group": "P4/mmm", "property": "magnetocrystalline anisotropy and orbital moments", "method": {"name": "r²SCAN with spin–orbit coupling, in the projected form, by second variation, summed by tetrahedra", "program": "dft", "known_error": "On 20 ferromagnetic metals in our tests, given their measured structures and orders, it had the measured easy direction for 16 and the anisotropy constant within a factor of two for 10, but another order can reverse its sign. r²SCAN has no unique form for spins that can tilt. On 60 random magnets with small cells, in the DFT code but with smearing, older PAW data and coarser k-meshes, the spin–orbit part in its multicollinear form, which we trust less, differed from the projected form's by a median of 21%, and had the other sign for 6. In the projected form, second variation came within 10% of self-consistent runs for 56 of the 58 of those that had both."}, "notes": ["With so heavy an element, second variation can be a third off a self-consistent result.", "The anisotropy is for 0 K, and includes the dipolar energy. We haven't tested the orbital moments against measurements."], "caution": "The crystal's structure or ground state is in some doubt; see the notes after the results.", "structure": {"cell": {"a": 2.727, "c": 11.166}, "sites": [["V", "1a", 0, 0, 0], ["V", "2g", 0, 0, 0.3263], ["Ir", "2h", 0.5, 0.5, 0.1637], ["Pt", "1d", 0.5, 0.5, 0.5]], "relaxed_in": "r²SCAN", "starting_structure": "a calculated one from the Alexandria database"}, "values": {"anisotropy_constant_MJ_per_m3": 1.07, "anisotropy_energy_meV_per_magnetic_atom": 0.28, "easy_axis": "c", "direction_is_clear_of_the_k_point_error": true, "orbital_moments_μB": {"spins along c": {"V1": 0.002, "V2": 0.007}, "spins along a": {"V1": -0.002, "V2": 0.006}}}, "ground_state": {"method": "r²SCAN", "program": "dft", "energy_above_hull_meV_per_atom": 46, "magnetic_order": "antiferromagnetic"}, "notes_on_the_results": {"notes": ["In the calculated order, spins are opposed in all of the V2–V2 pairs at 2.73 Å and in none at 3.86 Å. An element's sites are numbered as they come in the structure. The real crystal's pattern can be another.", "Spin–orbit coupling is added to the collinear state by second variation. In r²SCAN the spin moments within atomic spheres are V1 ±0.11, V2 ±0.61 μB.", "The easy axis is c. Spins at right angles to it, along a, cost 0.278 meV per magnetic atom more, so K = 1.07 MJ/m³, to within about 0.04 from the k-points and how they are summed.", "In meV per magnetic atom, the energy along a less that along c is made of +0.262 from spin–orbit coupling in second variation with smearing, +0.013 from removing the smearing and +0.002 from the dipolar fields between the atoms (without a sample's shape). Half the change in each element's spin–orbit energy is V +0.037, Ir +0.196, Pt +0.012. That splits what two elements cause together equally between them, and would add up to the first part if second order were exact.", "Orbital moments are means over a site's atoms, projected on orthogonalised (Löwdin) atomic orbitals, in second variation, and positive where parallel to the atom's spin.", "The dipolar part is summed over the spin density of the run without spin–orbit coupling. It leaves out each atom's field on itself, taking an atom to be all the points that lie nearest to it.", "In its projected form, r²SCAN sees the spin density only along the direction that is being tested, so a tilt of the spins away from that direction has no exchange field.", "The finest k-mesh has 2,304 points. The directions' energies are summed on it by tetrahedra, which have no smearing but converge more slowly with the k-mesh. The density, the spin and orbital moments and the elements' shares have a Gaussian smearing of 0.1 eV. The PAW data and the cutoff, of 627 eV, are the defaults of the DFT code.", "The remaining notes are on the crystal's structure and ground state.", "DFT often gives a metal weak moments that the real one lacks, so this one's may not be real."]}, "run_times": {"this_property": ["r²SCAN single point (12 atoms, 288 k-points, spin-polarised): 62 s on 4 vCPUs (Intel Xeon).", "NumPy and SciPy, dipolar sum over the spin density: 10 s on 4 vCPUs (Intel Xeon).", "r²SCAN single point with force-theorem magnetic anisotropy, continued from the converged state (12 atoms, 288 k-points, 2,304-point k-mesh for the non-self-consistent bands, spin-polarised): 7.0 min on 4 vCPUs (Intel Xeon).", "Together these used 33 vCPU-minutes."]}}